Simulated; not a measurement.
{"formula": "SrSn2F11", "space_group": "Cmmm", "property": "effective masses", "method": {"name": "r²SCAN without spin–orbit coupling or phonons, as the bare bands' conductivity masses, averaged over each edge's carriers at 300 K", "program": "The DFT code and BoltzTraP2 26.3.1"}, "notes": ["A carrier's mass is the harmonic mean over directions.", "The distance to the next band is the least at one k-point, among the states within 0.1 eV of the edge.", "A density-of-states mass is that of one band with both spins which would hold as many carriers.", "The moments are held in their order, which a real crystal may have lost at 300 K. Another order, even of nearly the same energy, can halve or double a heavy mass.", "Values are capped at 50 mₑ. A heavier mass is only rough, and the interpolation's noise can make it far too light.", "Coordinates of k are in the reciprocal axes of the conventional cell.", "The remaining notes are on the crystal's structure and ground state.", "Where the moments lie on non-metals, the gap in r²SCAN can be far narrower than a hybrid functional's.", "r²SCAN can choose the wrong magnetic order, or give one to a crystal that really has none."], "caution": "Some of these results are doubtful; see the notes after them.", "structure": {"cell": {"a": 7.819, "b": 11.157, "c": 5.564}, "sites": [["Sr", "2a", 0, 0, 0], ["Sn", "4f", 0.25, 0.25, 0.5], ["F", "2c", 0.5, 0, 0.5], ["F", "4j", 0, 0.3065, 0.5], ["F", "16r", 0.1865, 0.1342, 0.2555]], "relaxed_in": "r²SCAN", "starting_structure": "a calculated one from the Alexandria database"}, "values": {"electron_mass_mₑ": "over 50", "electron_masses_by_direction_mₑ": {"along b": "over 50", "along a": "over 50", "along c": "over 50"}, "electron_density_of_states_mass_mₑ": 20, "effective_density_of_conduction_states_at_300_K_per_cm3": 2.3e+21, "conduction_bottom_at": "zone-boundary point k = (0, 1, 0)", "distance_to_the_next_conduction_band_of_its_spin_eV": 3.08, "distance_to_the_conduction_bottom_of_the_other_spin_eV": 3.09, "hole_mass_mₑ": 3.8, "hole_masses_by_direction_mₑ": {"along c": 1.8, "along b": 5.3, "along a": 26}, "hole_density_of_states_mass_mₑ": 5.2, "effective_density_of_valence_states_at_300_K_per_cm3": 3e+20, "valence_top_at": "zone-boundary point k = (0, 1, 0)", "distance_to_the_next_valence_band_of_its_spin_eV": 0.0, "distance_to_the_valence_top_of_the_other_spin_eV": 0.0}, "ground_state": {"method": "r²SCAN", "program": "dft", "energy_above_hull_meV_per_atom": 41, "magnetic_order": "ferromagnetic", "kind_of_order_is_decided_in_this_method": false}, "notes_on_the_results": {"notes": ["Electrons, whose edge lies at the zone-boundary point k = (0, 1, 0): 140 mₑ along b, 290 along a and 620 along c, with a harmonic mean of 240. Their density-of-states mass, that of one band with both spins which would hold as many carriers as all their valleys do, is 20.5 mₑ. At the edge's own wavevector, the next band of its spin lies 3.81 eV higher. Among the states within 0.1 eV of the edge, that vertical distance falls to about 3.08 eV. The other spin's edge lies about 3.09 eV higher.", "The gap of these bands, 2.48 eV, is well under HSE06's, 4.48, so their edges may be other states than the real ones, or have other shapes.", "The remaining notes are on the crystal's structure and ground state.", "The crystal's relaxation moved far from the starting structure.", "The crystal's relaxation began in space group Ibam with 28 atoms in the primitive cell, and ended within 0.03 Å of the higher symmetry of space group Cmmm.", "The magnetic order is undecided, since the lowest states are too close to rank with confidence."], "on_the_method": {"known_error": "We have no test on magnets or on bands as narrow as its electrons' and holes', whose masses depend strongly on the functional, and whose real carriers often hop as small polarons."}}, "run_times": {"this_property": ["r²SCAN single point with band energies, 6 runs (14 atoms, 180 k-points, spin-polarised): from 10 s (bands at 1 k-point) to 28 s (bands at 320 k-points) on 16 vCPUs, summing to 1.8 min.", "BoltzTraP2, band interpolation and Boltzmann transport (14 atoms, 11 bands, 401 irreducible k-points): 8 s on 4 vCPUs (AMD EPYC).", "Together these used 30 vCPU-minutes."]}}